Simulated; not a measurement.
{"formula": "Sc6Ir5In", "space_group": "Immm", "property": "optical response and colour of a metal", "method": {"name": "r²SCAN", "program": "dft", "known_error": "In our tests on 21 metals, its reflectance near 633 nm missed the measured one by 4 percentage points in the median, but by 19 to 28 in copper, TiN and AuAl₂, and in an earlier test by 38 in VN."}, "notes": ["The spectrum is that of independent particles, without local fields or spin–orbit coupling. The free electrons' damping isn't calculated, but taken as 0.1 eV. The transitions between bands are smeared by 0.1 eV, and their lifetimes, which would smooth peaks and dips, are left out.", "A reflectance is a flat surface's at normal incidence, and the colour is that of its mirror reflection in daylight. They and ε are means over polarisations. The film is free-standing and has that mean ε, and the sunlight is AM1.5G. The sphere is far smaller than the wavelength, and a value for a range is a mean over photon energy. The dip is the lowest clear local minimum from 390 to 750 nm, and its place is only rough.", "The lowest plasmon is taken as the first energy at which ε₁ rises through zero with an ε₂ under 2, or under 5 if that zero is sharp. The strongest peak of energy loss can lie far higher. Over 8 eV ε₁ often grazes zero, so the plasmon can be many eV wide, and another zero could have counted. Its energy hasn't been tested against measurement."], "structure": {"cell": {"a": 4.629, "b": 6.474, "c": 13.903}, "sites": [["Sc", "4g", 0, 0.2362, 0], ["Sc", "8l", 0, 0.2563, 0.328], ["Ir", "2b", 0, 0.5, 0.5], ["Ir", "4i", 0, 0, 0.1669], ["Ir", "4j", 0.5, 0, 0.3361], ["In", "2c", 0.5, 0.5, 0]], "relaxed_in": "r²SCAN", "starting_structure": "a calculated one from the Alexandria database"}, "values": {"unscreened_plasma_energy_of_free_electrons_eV": 2.36, "least_unscreened_plasma_energy_over_polarisations_eV": 2.2, "polarisation_of_plasmon_and_onset": "along b", "lowest_plasmon_eV": 13.0, "interband_onset_eV": null, "reflectance_percent": {"450 nm": 30, "550 nm": 43, "633 nm": 57, "650 nm": 60}, "permittivity_at_633_nm": {"ε1": -5.7, "ε2": 9.9}, "dip_in_reflectance": {"wavelength_nm": 450, "reflectance_percent": 30}, "interband_ε2": {"0.5 eV": 120, "0.75 eV": 141, "1 eV": 63, "1.25 eV": 29, "1.5 eV": 19, "2 eV": 9.6, "3 eV": 7.9, "5 eV": 15}, "plasmonic_quality_−ε1/ε2_at_633_nm": 0.58, "colour_CIELAB": {"L*": 72, "a*": 8, "b*": 16, "C*": 18}, "sunlight_absorbed_by_an_opaque_piece_percent": 39, "daylight_through_a_10_nm_film_percent": 45, "width_of_hyperbolic_range_eV": 0.0, "absorption_of_a_small_sphere_in_water_um2_per_um3": {"400 to 700 nm": 22, "700 to 1350 nm": 4.2}, "mean_interband_ε2_from_800_to_2500_nm": 75}, "ground_state": {"method": "r²SCAN", "program": "dft", "energy_above_hull_meV_per_atom": 49, "magnetic_order": "none"}, "notes_on_the_results": {"notes": ["The free electrons' plasma energy is 2.36 eV (2.3 along a, 2.6 along b and 2.2 along c). The plasmon is given for light polarised along b, where the crystal conducts best. That polarisation's ε₁ first rises through zero at 0.28 eV, but with an ε₂ of 122 that is too damped to count as a plasmon. The lowest zero that is sharp, or has little loss, is the plasmon at 13.00 eV.", "Up to 8 eV, the mean ε₂ of the transitions between bands has local peaks of 160 at 0.6 eV and 20 at 4.5 eV. For light polarised along b, the ε₂ of the transitions between bands is already over 1 at 0.3 eV, the lowest energy that is looked at, so no onset is given. A clear window, in which it stays under 1 just above the plasmon, is looked for only where the plasmon lies under 5 eV.", "At 633 nm, depending on the polarisation, it reflects 56% along a, 60% along b and 55% along c, a contrast of 5 points.", "Between 0.5 and 5 eV, a small sphere of it in water absorbs with its most prominent peak at 2.25 eV, where its cross-section for each volume is 28 μm² per μm³ and ε is −0.95 + 7.5i for the polarisation that absorbs most. By 5 eV that cross-section has risen further, to 36. The sphere's plasmon needs ε₁ near −3.5 and a small ε₂.", "From 0.68 eV to 0.80 eV, ε₁ is negative for one polarisation and positive for another, and that is the widest of several such stretches. But to count as hyperbolic it has to be larger in size than ε₂ in both, and no such range is 0.05 eV wide. Within that stretch it comes nearest at 0.73 eV, where ε is −21 + 178i along a, 17 + 103i along b and −28 + 165i along c."]}, "run_times": {"this_property": ["r²SCAN single point with independent-particle optics (12 atoms, 320 k-points, 160-point k-mesh for the optics, 200 bands, k·p interpolation between the k-points): 5.0 min on 4 vCPUs (AMD EPYC)."]}}